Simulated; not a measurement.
{"material": "amorphous Sc₀.₉Si₀.₁O₁.₅₅ on 3C-SiC", "family": "amorphous insulators on silicon, germanium and other cubic channels", "design": {"channel": "3C-SiC", "host": "Sc", "guest": "Si", "share": 0.1, "nitrogen": 0}, "what": "one periodic stack of amorphous Sc₀.₉Si₀.₁O₁.₅₅ and 3C-SiC(001), with two interfaces", "formula": "Sc30C60O71Si73", "method": "A stack is periodic, with two abrupt interfaces on 3C-SiC(001), and has no native oxide, interlayer, hydrogen or fixed charge. Both of the channel's faces end in Si. The insulator has just enough extra anions to take the electrons of the faces' cut bonds. The insulator was melted and quenched between the faces by the learned potential PET-MAD, with every mass set to 25 u, under restraints that keep the channel whole, its back bonds free of anions, the anions apart and the film unpolarised. Then r²SCAN relaxed it for up to about eight steps at one k-point, with the channel's inner planes held, and lined up the two sides by the potentials at their atoms. The insulator's edges are medians over 6 cells of the glass alone, which PET-MAD quenched and r²SCAN relaxed. They are from PBE0 with 1/ε∞ of exact exchange, in one snapshot of PET-MAD's zero-point and 300 K vibrations. The channel's edges are HSE06's at r²SCAN's lattice, with the valence edge raised as spin–orbit coupling raises r²SCAN's. The code is our DFT code, but for the channel's lattice and spin–orbit shift and the glass's ε∞, which are VASP's.", "check_against_measurements": {"summary": "This method failed its check, against internal photoemission from one group on 12 channels and photoemission from seven groups on silicon. Between channels, a change in the insulator's conduction edge over the channel's valence edge was 0.68 eV off (root mean square), where 0.5 was allowed and predicting no change gives 0.70. A change of insulator was 0.69 eV off for electrons, against 0.64, and 0.87 for holes, against 0.92. Without silica, both were about twice as far off as predicting no change. Against internal photoemission, the conduction edges of insulators other than silica lay 0.5 eV too low on silicon, on average, and 0.5 eV too high on germanium. Barriers for holes were 0.7 eV too high on average, and Al₂O₃'s and HfO₂'s on silicon 0.9 to 2.3 eV too high. Nine of the alloy channels weren't compared, SiGe among them. The channel's gap, which the barrier for electrons subtracts, is unchecked, as are the density, the permittivity and the bonds.", "properties": {}}, "caveats": ["The potential feels no long-range field, and it sets where the ions near the interface end up, and so the interface's dipole. Melting eight pairs again in r²SCAN moved their mean barriers by up to 0.7 eV, and the standard errors leave that out.", "A stack has a gap if r²SCAN gives it over 0.3 eV at its one k-point. The others are averaged in, and the mean is unsound if they are the majority.", "By our own rule, a cell is partly crystallised if its cations' strongest Bragg peak is over half a perfect crystal's. Glassy ones have 0.15 to 0.4 of it, and some lie between.", "The hybrid's gaps of these glasses can miss those of real films by about 2 eV either way. Silica's is 9.9 eV against a measured 8.9 (Afanas'ev and Stesmans, 2000)."], "this_stack": {"electron_barrier_ev": 2.316, "hole_barrier_ev": 1.628, "r2scan_gap_at_one_k_point_ev": 2.552}, "mean_of_all_stacks": {"electron_barrier_ev": 2.749, "hole_barrier_ev": 1.195, "percent_with_a_gap": 100.0}, "partly_crystallised": false, "strongest_bragg_peak_of_the_cations": 0.313, "mean_atom_of_the_channel_faces": {"bonds_to_insulator_anions": 2.1, "bonds_to_insulator_cations": 0.0, "bonds_along_the_face": 0.0, "share_with_under_four_bonds": 0.0}, "largest_force_left_ev_angstrom": 0.075, "quench_ps": 13.8, "structure_from_learned_potential": {"lattice_angstrom": [[8.708, 4.354, 0.0], [-4.354, 8.708, 0.0], [0.0, 0.0, 29.31]], "sites_fractional": [["Si", 0.0212, 0.9993, 0.4477], ["Si", 0.3038, 0.0984, 0.4402], ["Si", 0.2299, 0.3922, 0.454], ["Si", 0.5099, 0.5036, 0.4392], ["Si", 0.3746, 0.7896, 0.4403], ["Si", 0.6594, 0.9054, 0.4546], ["Si", 0.5861, 0.1979, 0.4417], ["Si", 0.8703, 0.2947, 0.4488], ["Si", 0.7999, 0.5998, 0.4448], ["Si", 0.09, 0.696, 0.4441], ["C", 0.2515, 0.2526, 0.4085], ["C", 0.3461, 0.946, 0.4054], ["C", 0.4467, 0.6491, 0.4054], ["C", 0.5495, 0.3495, 0.4055], ["C", 0.6418, 0.045, 0.4094], ["C", 0.7423, 0.7577, 0.4138], ["C", 0.8436, 0.4471, 0.4089], ["C", 0.9469, 0.1487, 0.4126], ["C", 0.0487, 0.8491, 0.4078], ["C", 0.1491, 0.5393, 0.4129], ["Si", 0.0969, 0.2024, 0.3728], ["Si", 0.1953, 0.8985, 0.3696], ["Si", 0.2947, 0.5949, 0.3711], ["Si", 0.3977, 0.3006, 0.3699], ["Si", 0.4978, 0.9971, 0.37], ["Si", 0.5995, 0.7034, 0.3714], ["Si", 0.7002, 0.3993, 0.3698], ["Si", 0.7987, 0.0961, 0.373], ["Si", 0.8954, 0.8029, 0.3729], ["Si", 0.9993, 0.495, 0.3731], ["C", 0.15, 0.05, 0.3342], ["C", 0.45, 0.15, 0.3342], ["C", 0.35, 0.45, 0.3342], ["C", 0.65, 0.55, 0.3342], ["C", 0.55, 0.85, 0.3342], ["C", 0.85, 0.95, 0.3342], ["C", 0.75, 0.25, 0.3342], ["C", 0.05, 0.35, 0.3342], ["C", 0.95, 0.65, 0.3342], ["C", 0.25, 0.75, 0.3342], ["Si", 0.0, 0.0, 0.2971], ["Si", 0.3, 0.1, 0.2971], ["Si", 0.2, 0.4, 0.2971], ["Si", 0.5, 0.5, 0.2971], ["Si", 0.4, 0.8, 0.2971], ["Si", 0.7, 0.9, 0.2971], ["Si", 0.6, 0.2, 0.2971], ["Si", 0.9, 0.3, 0.2971], ["Si", 0.8, 0.6, 0.2971], ["Si", 0.1, 0.7, 0.2971], ["C", 0.25, 0.25, 0.26], ["C", 0.35, 0.95, 0.26], ["C", 0.45, 0.65, 0.26], ["C", 0.55, 0.35, 0.26], ["C", 0.65, 0.05, 0.26], ["C", 0.75, 0.75, 0.26], ["C", 0.85, 0.45, 0.26], ["C", 0.95, 0.15, 0.26], ["C", 0.05, 0.85, 0.26], ["C", 0.15, 0.55, 0.26], ["Si", 0.1, 0.2, 0.2228], ["Si", 0.2, 0.9, 0.2228], ["Si", 0.3, 0.6, 0.2228], ["Si", 0.4, 0.3, 0.2228], ["Si", 0.5, 1.0, 0.2228], ["Si", 0.6, 0.7, 0.2228], ["Si", 0.7, 0.4, 0.2228], ["Si", 0.8, 0.1, 0.2228], ["Si", 0.9, 0.8, 0.2228], ["Si", 1.0, 0.5, 0.2228], ["C", 0.15, 0.05, 0.1857], ["C", 0.45, 0.15, 0.1857], ["C", 0.35, 0.45, 0.1857], ["C", 0.65, 0.55, 0.1857], ["C", 0.55, 0.85, 0.1857], ["C", 0.85, 0.95, 0.1857], ["C", 0.75, 0.25, 0.1857], ["C", 0.05, 0.35, 0.1857], ["C", 0.95, 0.65, 0.1857], ["C", 0.25, 0.75, 0.1857], ["Si", 0.0, 0.0, 0.1486], ["Si", 0.3, 0.1, 0.1486], ["Si", 0.2, 0.4, 0.1486], ["Si", 0.5, 0.5, 0.1486], ["Si", 0.4, 0.8, 0.1486], ["Si", 0.7, 0.9, 0.1486], ["Si", 0.6, 0.2, 0.1486], ["Si", 0.9, 0.3, 0.1486], ["Si", 0.8, 0.6, 0.1486], ["Si", 0.1, 0.7, 0.1486], ["C", 0.25, 0.25, 0.1114], ["C", 0.35, 0.95, 0.1114], ["C", 0.45, 0.65, 0.1114], ["C", 0.55, 0.35, 0.1114], ["C", 0.65, 0.05, 0.1114], ["C", 0.75, 0.75, 0.1114], ["C", 0.85, 0.45, 0.1114], ["C", 0.95, 0.15, 0.1114], ["C", 0.05, 0.85, 0.1114], ["C", 0.15, 0.55, 0.1114], ["Si", 0.0986, 0.2018, 0.0762], ["Si", 0.1987, 0.8982, 0.0715], ["Si", 0.2996, 0.6032, 0.073], ["Si", 0.3999, 0.3021, 0.077], ["Si", 0.5013, 0.9957, 0.0719], ["Si", 0.5993, 0.7033, 0.072], ["Si", 0.6993, 0.4013, 0.0769], ["Si", 0.8006, 0.0977, 0.0735], ["Si", 0.9032, 0.8009, 0.0719], ["Si", 0.0005, 0.5015, 0.0757], ["C", 0.148, 0.0587, 0.0376], ["C", 0.4502, 0.156, 0.0408], ["C", 0.3514, 0.4473, 0.0393], ["C", 0.6503, 0.5456, 0.0395], ["C", 0.5516, 0.8502, 0.0282], ["C", 0.8571, 0.952, 0.0308], ["C", 0.7485, 0.2542, 0.0403], ["C", 0.0499, 0.3509, 0.0392], ["C", 0.9525, 0.6449, 0.0365], ["C", 0.2473, 0.7486, 0.0297], ["Si", 0.0039, 0.0358, 0.9965], ["Si", 0.3011, 0.1162, 0.0054], ["Si", 0.2042, 0.3927, 0.0037], ["Si", 0.5035, 0.4908, 0.0037], ["Si", 0.3996, 0.7854, 0.9871], ["Si", 0.7161, 0.8924, 0.9884], ["Si", 0.5954, 0.2105, 0.0055], ["Si", 0.8938, 0.3152, 0.0057], ["Si", 0.7983, 0.5929, 0.0031], ["Si", 0.098, 0.67, 0.9942], ["O", 0.2017, 0.3199, 0.5036], ["O", 0.1666, 0.8163, 0.5919], ["O", 0.1802, 0.2757, 0.8027], ["Sc", 0.6308, 0.0602, 0.7261], ["Sc", 0.5684, 0.5097, 0.5465], ["Sc", 0.6188, 0.8144, 0.6421], ["Si", 0.4313, 0.4193, 0.6481], ["O", 0.1105, 0.2547, 0.7043], ["O", 0.9127, 0.0707, 0.868], ["O", 0.1877, 0.9766, 0.7699], ["O", 0.8247, 0.1029, 0.6979], ["O", 0.7957, 0.4992, 0.5653], ["O", 0.3008, 0.1116, 0.8671], ["O", 0.1603, 0.5235, 0.9728], ["O", 0.4295, 0.8185, 0.6139], ["O", 0.338, 0.3014, 0.6229], ["Sc", 0.6483, 0.1375, 0.5565], ["Sc", 0.3787, 0.6183, 0.886], ["O", 0.8458, 0.4495, 0.9751], ["O", 0.9522, 0.1028, 0.7767], ["O", 0.4826, 0.3665, 0.6978], ["Sc", 0.263, 0.9689, 0.9114], ["O", 0.4331, 0.7419, 0.83], ["Sc", 0.1085, 0.0939, 0.825], ["O", 0.4659, 0.319, 0.7889], ["Sc", 0.0029, 0.9934, 0.7132], ["Sc", 0.3361, 0.2323, 0.5532], ["O", 0.1403, 0.4691, 0.5825], ["Sc", 0.2226, 0.6422, 0.7132], ["O", 0.4308, 0.046, 0.5628], ["Sc", 0.1246, 0.3938, 0.6488], ["O", 0.9296, 0.7614, 0.5694], ["O", 0.6563, 0.9626, 0.7867], ["O", 0.1718, 0.0491, 0.4697], ["Sc", 0.8398, 0.1196, 0.6294], ["O", 0.8765, 0.1353, 0.559], ["Sc", 0.0197, 0.309, 0.553], ["O", 0.5518, 0.3494, 0.9764], ["O", 0.3574, 0.7944, 0.7445], ["Sc", 0.9141, 0.2808, 0.7359], ["O", 0.3795, 0.4611, 0.4697], ["O", 0.6491, 0.5466, 0.4717], ["Sc", 0.2284, 0.7754, 0.8119], ["O", 0.3517, 0.9922, 0.9737], ["Si", 0.8028, 0.6624, 0.5771], ["Sc", 0.7603, 0.4216, 0.6335], ["Sc", 0.6139, 0.4139, 0.7505], ["O", 0.5522, 0.4932, 0.6184], ["O", 0.5056, 0.8308, 0.4721], ["Sc", 0.9654, 0.869, 0.9052], ["O", 0.9872, 0.9733, 0.6353], ["O", 0.6408, 0.0861, 0.9722], ["O", 0.0742, 0.9905, 0.948], ["O", 0.2143, 0.9267, 0.6835], ["Sc", 0.7725, 0.1283, 0.917], ["O", 0.7457, 0.7232, 0.9742], ["O", 0.0961, 0.6778, 0.7679], ["O", 0.6781, 0.2438, 0.6171], ["O", 0.9504, 0.3519, 0.4913], ["Si", 0.303, 0.9494, 0.7302], ["O", 0.0344, 0.7342, 0.9485], ["O", 0.201, 0.6046, 0.8506], ["O", 0.9469, 0.3162, 0.6248], ["Sc", 0.2772, 0.971, 0.6137], ["Sc", 0.1299, 0.4808, 0.801], ["O", 0.1594, 0.1166, 0.5719], ["O", 0.9423, 0.4491, 0.7758], ["O", 0.945, 0.6474, 0.4706], ["O", 0.459, 0.6196, 0.9722], ["Sc", 0.7707, 0.1072, 0.8153], ["O", 0.526, 0.31, 0.5408], ["O", 0.7828, 0.9292, 0.935], ["O", 0.6593, 0.7157, 0.557], ["Sc", 0.4491, 0.2603, 0.8539], ["Sc", 0.9857, 0.7685, 0.6409], ["O", 0.1285, 0.8925, 0.8603], ["O", 0.2354, 0.7481, 0.4699], ["O", 0.4431, 0.1481, 0.4688], ["O", 0.2636, 0.4799, 0.7469], ["O", 0.9446, 0.9433, 0.4914], ["Sc", 0.561, 0.7787, 0.7742], ["O", 0.411, 0.6438, 0.5421], ["O", 0.6778, 0.616, 0.7616], ["O", 0.4077, 0.078, 0.7273], ["Sc", 0.2694, 0.6366, 0.5885], ["O", 0.7149, 0.2381, 0.7649], ["O", 0.7878, 0.6682, 0.6342], ["Sc", 0.3051, 0.2781, 0.7462], ["O", 0.6473, 0.1796, 0.8676], ["O", 0.7208, 0.241, 0.4716], ["Sc", 0.8883, 0.6094, 0.7343], ["O", 0.6834, 0.9709, 0.6065], ["O", 0.2504, 0.2528, 0.9758], ["Sc", 0.509, 0.8504, 0.5468], ["O", 0.5974, 0.8685, 0.7054], ["O", 0.9286, 0.1817, 0.9726], ["O", 0.0524, 0.5856, 0.6757], ["O", 0.3591, 0.7919, 0.9306], ["O", 0.4359, 0.4322, 0.884], ["O", 0.3152, 0.545, 0.6543], ["Sc", 0.0024, 0.9678, 0.5569], ["O", 0.9244, 0.81, 0.7076], ["O", 0.6716, 0.9704, 0.5057], ["O", 0.7907, 0.4343, 0.7021]]}, "structure_after_r2scan": {"lattice_angstrom": [[8.708, 4.354, 0.0], [-4.354, 8.708, 0.0], [0.0, 0.0, 29.31]], "sites_fractional": [["Si", 0.023, 0.9998, 0.4479], ["Si", 0.3062, 0.0991, 0.4406], ["Si", 0.2306, 0.3915, 0.4551], ["Si", 0.5106, 0.5038, 0.4401], ["Si", 0.3791, 0.791, 0.4413], ["Si", 0.6661, 0.9064, 0.4531], ["Si", 0.5895, 0.1991, 0.4425], ["Si", 0.875, 0.2969, 0.4476], ["Si", 0.8029, 0.6009, 0.4441], ["Si", 0.0934, 0.6971, 0.4443], ["C", 0.2529, 0.2529, 0.4091], ["C", 0.3482, 0.9464, 0.406], ["C", 0.4487, 0.6497, 0.4061], ["C", 0.5509, 0.35, 0.4062], ["C", 0.6433, 0.0468, 0.4093], ["C", 0.7445, 0.7583, 0.4133], ["C", 0.8445, 0.4485, 0.4081], ["C", 0.9488, 0.1489, 0.4124], ["C", 0.0508, 0.8497, 0.408], ["C", 0.1505, 0.5396, 0.4132], ["Si", 0.0986, 0.2023, 0.373], ["Si", 0.1971, 0.8991, 0.37], ["Si", 0.2963, 0.5952, 0.3717], ["Si", 0.3988, 0.3012, 0.3704], ["Si", 0.4988, 0.9976, 0.3703], ["Si", 0.6002, 0.7036, 0.3715], ["Si", 0.7004, 0.3996, 0.3699], ["Si", 0.7997, 0.0972, 0.373], ["Si", 0.8974, 0.8031, 0.3729], ["Si", 0.0005, 0.4958, 0.3731], ["C", 0.15, 0.05, 0.3342], ["C", 0.45, 0.15, 0.3342], ["C", 0.35, 0.45, 0.3342], ["C", 0.65, 0.55, 0.3342], ["C", 0.55, 0.85, 0.3342], ["C", 0.85, 0.95, 0.3342], ["C", 0.75, 0.25, 0.3342], ["C", 0.05, 0.35, 0.3342], ["C", 0.95, 0.65, 0.3342], ["C", 0.25, 0.75, 0.3342], ["Si", 0.0, 0.0, 0.2971], ["Si", 0.3, 0.1, 0.2971], ["Si", 0.2, 0.4, 0.2971], ["Si", 0.5, 0.5, 0.2971], ["Si", 0.4, 0.8, 0.2971], ["Si", 0.7, 0.9, 0.2971], ["Si", 0.6, 0.2, 0.2971], ["Si", 0.9, 0.3, 0.2971], ["Si", 0.8, 0.6, 0.2971], ["Si", 0.1, 0.7, 0.2971], ["C", 0.25, 0.25, 0.26], ["C", 0.35, 0.95, 0.26], ["C", 0.45, 0.65, 0.26], ["C", 0.55, 0.35, 0.26], ["C", 0.65, 0.05, 0.26], ["C", 0.75, 0.75, 0.26], ["C", 0.85, 0.45, 0.26], ["C", 0.95, 0.15, 0.26], ["C", 0.05, 0.85, 0.26], ["C", 0.15, 0.55, 0.26], ["Si", 0.1, 0.2, 0.2228], ["Si", 0.2, 0.9, 0.2228], ["Si", 0.3, 0.6, 0.2228], ["Si", 0.4, 0.3, 0.2228], ["Si", 0.5, 1.0, 0.2228], ["Si", 0.6, 0.7, 0.2228], ["Si", 0.7, 0.4, 0.2228], ["Si", 0.8, 0.1, 0.2228], ["Si", 0.9, 0.8, 0.2228], ["Si", 1.0, 0.5, 0.2228], ["C", 0.15, 0.05, 0.1857], ["C", 0.45, 0.15, 0.1857], ["C", 0.35, 0.45, 0.1857], ["C", 0.65, 0.55, 0.1857], ["C", 0.55, 0.85, 0.1857], ["C", 0.85, 0.95, 0.1857], ["C", 0.75, 0.25, 0.1857], ["C", 0.05, 0.35, 0.1857], ["C", 0.95, 0.65, 0.1857], ["C", 0.25, 0.75, 0.1857], ["Si", 0.0, 0.0, 0.1486], ["Si", 0.3, 0.1, 0.1486], ["Si", 0.2, 0.4, 0.1486], ["Si", 0.5, 0.5, 0.1486], ["Si", 0.4, 0.8, 0.1486], ["Si", 0.7, 0.9, 0.1486], ["Si", 0.6, 0.2, 0.1486], ["Si", 0.9, 0.3, 0.1486], ["Si", 0.8, 0.6, 0.1486], ["Si", 0.1, 0.7, 0.1486], ["C", 0.25, 0.25, 0.1114], ["C", 0.35, 0.95, 0.1114], ["C", 0.45, 0.65, 0.1114], ["C", 0.55, 0.35, 0.1114], ["C", 0.65, 0.05, 0.1114], ["C", 0.75, 0.75, 0.1114], ["C", 0.85, 0.45, 0.1114], ["C", 0.95, 0.15, 0.1114], ["C", 0.05, 0.85, 0.1114], ["C", 0.15, 0.55, 0.1114], ["Si", 0.0986, 0.202, 0.0764], ["Si", 0.1994, 0.898, 0.0716], ["Si", 0.2998, 0.6032, 0.0727], ["Si", 0.4006, 0.302, 0.077], ["Si", 0.5021, 0.9955, 0.072], ["Si", 0.6002, 0.7031, 0.0718], ["Si", 0.6994, 0.4006, 0.0767], ["Si", 0.8015, 0.0975, 0.0733], ["Si", 0.9037, 0.8008, 0.0718], ["Si", 0.0007, 0.5017, 0.0754], ["C", 0.1488, 0.0587, 0.0387], ["C", 0.4521, 0.1559, 0.0412], ["C", 0.3516, 0.447, 0.0395], ["C", 0.6508, 0.5452, 0.0395], ["C", 0.5547, 0.8507, 0.0288], ["C", 0.86, 0.9524, 0.0311], ["C", 0.7492, 0.2533, 0.0402], ["C", 0.0503, 0.3506, 0.0396], ["C", 0.9533, 0.6455, 0.0365], ["C", 0.2489, 0.7494, 0.0297], ["Si", 0.008, 0.0348, 0.997], ["Si", 0.3016, 0.1161, 0.0069], ["Si", 0.2041, 0.3926, 0.0043], ["Si", 0.5036, 0.4901, 0.0039], ["Si", 0.4045, 0.7891, 0.988], ["Si", 0.721, 0.8928, 0.9887], ["Si", 0.5965, 0.2087, 0.0052], ["Si", 0.8951, 0.3149, 0.006], ["Si", 0.7992, 0.5927, 0.0033], ["Si", 0.0998, 0.6712, 0.9942], ["O", 0.2053, 0.3215, 0.5058], ["O", 0.2091, 0.7942, 0.6075], ["O", 0.2273, 0.284, 0.8056], ["Sc", 0.6701, 0.0706, 0.7265], ["Sc", 0.5999, 0.5116, 0.546], ["Sc", 0.6622, 0.8231, 0.6419], ["Si", 0.4651, 0.4144, 0.6476], ["O", 0.148, 0.2655, 0.7062], ["O", 0.93, 0.0737, 0.8708], ["O", 0.2291, 0.9851, 0.773], ["O", 0.8642, 0.1137, 0.6979], ["O", 0.8444, 0.4998, 0.5654], ["O", 0.3255, 0.1176, 0.8705], ["O", 0.1593, 0.5229, 0.9736], ["O", 0.4766, 0.8202, 0.6134], ["O", 0.368, 0.3011, 0.6218], ["Sc", 0.6731, 0.143, 0.5572], ["Sc", 0.4163, 0.6285, 0.8862], ["O", 0.8472, 0.4494, 0.9757], ["O", 0.9899, 0.1151, 0.7784], ["O", 0.5209, 0.365, 0.6972], ["Sc", 0.2783, 0.9732, 0.9132], ["O", 0.4682, 0.7543, 0.8298], ["Sc", 0.1446, 0.1021, 0.8262], ["O", 0.5056, 0.3297, 0.7892], ["Sc", 0.0403, 0.0037, 0.7125], ["Sc", 0.3598, 0.2243, 0.5514], ["O", 0.1661, 0.4791, 0.584], ["Sc", 0.2593, 0.6466, 0.7143], ["O", 0.475, 0.0493, 0.5644], ["Sc", 0.1567, 0.398, 0.65], ["O", 0.9736, 0.7654, 0.5689], ["O", 0.6971, 0.9696, 0.7864], ["O", 0.1737, 0.051, 0.47], ["Sc", 0.8755, 0.1274, 0.6288], ["O", 0.9151, 0.1524, 0.5585], ["Sc", 0.0213, 0.3487, 0.552], ["O", 0.5516, 0.3484, 0.977], ["O", 0.3932, 0.804, 0.7429], ["Sc", 0.9509, 0.2899, 0.7371], ["O", 0.3803, 0.4609, 0.4704], ["O", 0.6536, 0.5469, 0.4715], ["Sc", 0.2627, 0.7856, 0.8131], ["O", 0.3527, 0.9878, 0.9773], ["Si", 0.8452, 0.6664, 0.5751], ["Sc", 0.7922, 0.429, 0.6354], ["Sc", 0.651, 0.4236, 0.7509], ["O", 0.5827, 0.495, 0.6179], ["O", 0.5122, 0.8348, 0.4722], ["Sc", 0.9801, 0.8773, 0.9045], ["O", 0.0193, 0.9772, 0.6343], ["O", 0.6431, 0.0838, 0.9717], ["O", 0.084, 0.993, 0.9491], ["O", 0.2522, 0.9574, 0.6853], ["Sc", 0.7812, 0.1277, 0.918], ["O", 0.747, 0.7238, 0.9748], ["O", 0.1344, 0.6837, 0.7692], ["O", 0.711, 0.2504, 0.6171], ["O", 0.958, 0.3615, 0.4883], ["Si", 0.3413, 0.962, 0.732], ["O", 0.0403, 0.7377, 0.9481], ["O", 0.2384, 0.6158, 0.852], ["O", 0.977, 0.3245, 0.6267], ["Sc", 0.3175, 0.9652, 0.6158], ["Sc", 0.1706, 0.4886, 0.8029], ["O", 0.2087, 0.0818, 0.5707], ["O", 0.9827, 0.456, 0.7772], ["O", 0.9469, 0.6493, 0.4705], ["O", 0.4599, 0.6198, 0.9727], ["Sc", 0.802, 0.1174, 0.8165], ["O", 0.548, 0.3135, 0.5411], ["O", 0.7945, 0.929, 0.9356], ["O", 0.7011, 0.713, 0.5536], ["Sc", 0.4717, 0.2691, 0.8536], ["Sc", 0.0241, 0.7709, 0.6412], ["O", 0.1509, 0.9006, 0.8608], ["O", 0.2389, 0.7484, 0.4705], ["O", 0.4452, 0.1495, 0.4702], ["O", 0.3067, 0.4901, 0.7497], ["O", 0.9514, 0.9443, 0.4925], ["Sc", 0.5976, 0.7892, 0.7737], ["O", 0.4469, 0.6459, 0.5419], ["O", 0.7158, 0.6261, 0.7627], ["O", 0.4505, 0.0867, 0.7318], ["Sc", 0.3099, 0.6288, 0.5908], ["O", 0.7522, 0.2474, 0.7651], ["O", 0.8239, 0.672, 0.6321], ["Sc", 0.346, 0.2876, 0.7473], ["O", 0.6675, 0.1843, 0.8665], ["O", 0.7272, 0.2417, 0.4716], ["Sc", 0.9298, 0.617, 0.7356], ["O", 0.7278, 0.9772, 0.6054], ["O", 0.2511, 0.2518, 0.9768], ["Sc", 0.546, 0.8496, 0.5457], ["O", 0.6375, 0.8801, 0.7048], ["O", 0.932, 0.1808, 0.9732], ["O", 0.0848, 0.5855, 0.6795], ["O", 0.3814, 0.8001, 0.9303], ["O", 0.4707, 0.4417, 0.8834], ["O", 0.3482, 0.5389, 0.6563], ["Sc", 0.0299, 0.9801, 0.5551], ["O", 0.9681, 0.8175, 0.7087], ["O", 0.6875, 0.9689, 0.5043], ["O", 0.8259, 0.444, 0.7033]]}, "definitions": "The barrier for holes is the channel's valence edge less the insulator's, and that for electrons is the insulator's conduction edge less the channel's. By our own rule, the glass's valence edge passes over one filled level for every 20 anions, which in oxides usually puts it 0.2 to 0.7 eV under the highest, and with nitrogen can put it further. Its conduction edge passes over up to as many empty levels that are spread over fewer than ten atoms.", "run_times": ["r²SCAN and HSE06 on the channel's crystal in our DFT code (8 atoms): 9 s on 16 vCPUs (AMD EPYC).", "melt, quench and vibrations of the glass with PET-MAD, 6 runs (107 atoms): 1,843 to 2,151 s each on 4 vCPUs (AMD EPYC).", "r²SCAN relaxation of the glass in our DFT code, 6 runs (107 atoms): 164 to 900 s each on 16 vCPUs (AMD EPYC, Intel Xeon).", "levels of the glass in our DFT code, once with HSE06 and twice with dielectric-dependent PBE0, 6 runs (107 atoms): 231 to 603 s each on 16 vCPUs (AMD EPYC, Intel Xeon).", "melt and quench of the insulator on the channel with PET-MAD, 10 runs (234 atoms): 559 to 1,504 s each on 16 vCPUs (AMD EPYC, Intel Xeon).", "r²SCAN relaxation of the stack in our DFT code, 10 runs (234 atoms): 95 to 248 s each on 16 vCPUs (AMD EPYC, Intel Xeon)."]}